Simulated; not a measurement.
{"formula": "La3NS3", "space_group": "Pnma", "property": "refractive index and optical absorption", "method": {"name": "r²SCAN by independent particles, moved to HSE06's gap, without excitons, local fields, phonons or spin–orbit coupling", "program": "dft", "known_error": "In our tests on 54 crystals with direct gaps over 1.2 eV, it missed the refractive index measured below the gap by 3% on average, while Abbe numbers were about a quarter too high, and absorption near the edge was often only half the measured."}, "notes": ["r²SCAN misplaces the f levels of La, so the transitions from or to them are unreliable.", "The onsets share the error of HSE06's gap. In our tests on 150 semiconductors to which it gave 1 to 4 eV, HSE06 missed the measured gap by 0.3 eV on average, and was up to about 1 eV too narrow in ionic ones.", "The remaining notes are on the crystal's structure and ground state.", "The gap in r²SCAN is typically 20 to 30% too narrow, by our tests."], "structure": {"cell": {"a": 12.317, "b": 4.165, "c": 13.268}, "sites": [["La", "4c", 0.0364, 0.25, 0.1522], ["La", "4c", 0.0913, 0.25, 0.626], ["La", "4c", 0.226, 0.25, 0.8693], ["N", "4c", 0.0525, 0.25, 0.7978], ["S", "4c", 0.0751, 0.25, 0.3925], ["S", "4c", 0.2681, 0.25, 0.203], ["S", "4c", 0.3579, 0.25, 0.5003]], "relaxed_in": "r²SCAN", "starting_structure": "a calculated one from the Materials Project"}, "values": {"refractive_index_at_long_wavelengths": 2.51, "electronic_permittivity": 6.31, "refractive_index_at_589_nm": 2.69, "refractive_index_at_589_nm_by_polarisation": {"along a": 2.7, "along b": 2.68, "along c": 2.68}, "birefringence_at_long_wavelengths": 0.016, "birefringence_at_589_nm": 0.023, "abbe_number": null, "onset_of_direct_absorption_at_1_per_μm_eV": 2.8, "onset_above_band_gap_eV": 0.63, "onset_of_direct_absorption_at_10_per_μm_eV": 3.34, "direct_absorption_at_589_nm_per_μm": 0, "efficiency_of_an_ideal_solar_cell_0.5_μm_thick_by_direct_absorption_percent": 6.7}, "ground_state": {"method": "r²SCAN", "program": "dft", "energy_above_hull_meV_per_atom": 0, "magnetic_order": "none"}, "notes_on_the_results": {"notes": ["Every transition is moved up by 0.46 eV, which makes the least direct gap 2.17 eV, as in HSE06. That is also its band gap.", "The transition across r²SCAN's least direct gap, at Γ, is forbidden or nearly so: its Kane energy 2|p|²/m is under 0.01 eV. The first transition at that point whose mean Kane energy is 1 eV or more lies 1.29 eV higher.", "Direct absorption that is under 1 per μm, but can still matter in a thick piece, begins at the least direct gap of 2.17 eV.", "Some polarisation reaches 1 per μm at 2.77 eV, and at 2.89 eV all of them do, a spread of 0.12 eV. By axis, it is first reached at 2.77 eV along a, 2.89 eV along b and 2.78 eV along c.", "Up to 9 eV, the mean ε₂, smoothed, has a peak of 8.4 at 4.9 eV.", "The mean index rises by 0.1707 from 656 to 486 nm, for an Abbe number of 9.9, which doesn't count, since the crystal absorbs at or near those wavelengths.", "Sunlight (AM1.5G) offers 11.2 mA/cm² above the band gap of 2.17 eV, of which a film 500 nm thick on a mirror, with no reflection at its front, absorbs 3.9. With only the radiative loss of a perfect absorber with that gap, a film's efficiency would be 6.7%."]}, "run_times": {"this_property": ["HSE06 single point (28 atoms, 12 k-points): 24 s on 32 vCPUs (AMD EPYC).", "r²SCAN single point with independent-particle optics (28 atoms, 32 k-points, 269 empty bands): 19 min on 16 vCPUs (AMD EPYC).", "r²SCAN single point with independent-particle optics (28 atoms, 32 k-points, 1 k-point for the optics, 192 empty bands): 72 s on 4 vCPUs (AMD EPYC).", "Together these used 5.3 vCPU-hours."]}}